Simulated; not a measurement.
{"formula": "Ga2S3", "space_group": "P6_1", "property": "surface energy and band edges", "of": {"face": "(1 0 -1 0)", "termination": "Ga, with Ga3S6 at 0.17 Å beneath it as cut"}, "method": {"name": "r²SCAN on a slab, with HSE06 for the band edges that are marked so", "program": "dft", "known_error": "In our tests on ten faces, ionisation energies were on average 0.4 eV off in HSE06 and 0.8 in r²SCAN, and up to 1.1 and 1.7 too low (MgO), and seven faces' affinities 0.3 and 0.4 eV off on average, and up to 0.9 and 1.2; the surface energy is untested."}, "notes": ["The cut breaks 6.8 Ga–S (2.20 to 2.33 Å) bonds per nm², for the two new faces together.", "The slab is bare and stoichiometric. A learned potential (PET-OMat) chose its cut and starting positions, from which r²SCAN relaxed it, with its middle held. A reconstruction may have been missed.", "The remaining notes are on the crystal's structure and ground state.", "The gap in r²SCAN is typically 20 to 30% too narrow, by our tests."], "caution": "Some of these results are doubtful; see the notes after them.", "values": {"surface_energy_J_per_m2": 0.5, "ionisation_energy_eV": 6.07, "electron_affinity_eV": 3.76, "ionisation_energy_hse06_eV": 6.49, "electron_affinity_hse06_eV": 3.56, "gap_at_face_eV": 2.31, "tensile_surface_stress_averaged_over_directions_N_per_m": 0.1, "outer_atoms_move_out_from_slab_middle_A": {"Ga": -0.56}}, "structure": {"cell": {"a": 6.476, "c": 18.141}, "sites": [["Ga", "6a", 0.0055, 0.3313, 0], ["Ga", "6a", 0.018, 0.3641, 0.6636], ["S", "6a", 0.0012, 0.3455, 0.8721], ["S", "6a", 0.0149, 0.3341, 0.5363], ["S", "6a", 0.0129, 0.6743, 0.7112]], "relaxed_in": "r²SCAN", "starting_structure": "a calculated one from the Materials Cloud three-dimensional crystals database, as copied in the data set Massive Atomic Diversity", "slab": {"atoms": 90, "thickness_A": 16.8, "surface_cell": {"a": 6.48, "b": 18.14, "gamma": 90.0}}}, "ground_state": {"method": "r²SCAN", "program": "dft", "energy_above_hull_meV_per_atom": 0, "magnetic_order": "none"}, "notes_on_the_results": {"notes": ["Relaxing forms new Ga–S bonds of 2.18 Å in place of severed ones.", "It moves Ga atoms by up to 1.5 Å, so the values are of a face that has rearranged, and may no longer end as it was cut.", "Another cut of this face, which the learned potential puts about as low or lower, wasn't calculated to the end or failed a check."]}, "run_times": {"this_property": ["The learned potential PET-OMat, first guess at the structure, which DFT may not use (30 atoms): 11 s on 4 vCPUs (AMD EPYC).", "The learned potential PET-OMat, screening and relaxations of candidate slabs, 5 runs: from 98 s (at most 128 atoms, 1 face) to 12 min (at most 128 atoms, 10 faces) on 16 vCPUs, summing to 23 min.", "r²SCAN relaxation in a fixed cell, 7 runs (cell with vacuum): from 86 s (60 atoms, 3 k-points, 4 steps) to 36 min (120 atoms, 2 k-points, 16 steps) on 16 vCPUs (AMD EPYC), summing to 94 min.", "r²SCAN relaxation in a fixed cell (180 atoms, 4 k-points, cell with vacuum, 20 steps): 1.9 h on 32 vCPUs (AMD EPYC).", "r²SCAN single point, 18 runs: from 50 s (60 atoms, 20 k-points) to 33 min (60 atoms, 195 k-points) on 16 vCPUs, summing to 2.5 h.", "r²SCAN single point, 5 runs: from 44 s (30 atoms, 24 k-points) to 3.4 min (60 atoms, 2 k-points, cell with vacuum) on 4 vCPUs (AMD EPYC), summing to 7.4 min.", "r²SCAN single point, 5 runs (cell with vacuum): from 7.8 min (180 atoms, 6 k-points) to 47 min (150 atoms, 27 k-points) on 32 vCPUs (AMD EPYC), summing to 2.4 h.", "r²SCAN single point with band energies, 2 runs (90 atoms, 8 k-points, bands at 10 k-points, cell with vacuum): 9.3 to 9.7 min each on 16 vCPUs (AMD EPYC).", "r²SCAN single point with band energies (30 atoms, 32 k-points, bands at 1 k-point): 56 s on 4 vCPUs (Intel Xeon).", "r²SCAN single point with band energies, 2 runs (180 atoms, cell with vacuum): 26 min (4 k-points, bands at 9 k-points) and 32 min (6 k-points, bands at 10 k-points) on 32 vCPUs.", "HSE06 single point with band energies (30 atoms, 32 k-points, bands at 2 k-points): 3.9 min on 32 vCPUs (AMD EPYC).", "HSE06 single point (60 atoms, 2 k-points, cell with vacuum): 8.2 min on 16 vCPUs (AMD EPYC).", "HSE06 single point, 2 runs (120 atoms, 2 k-points, cell with vacuum): 25 to 59 min each on 32 vCPUs.", "Together these used 295 vCPU-hours.", "These runs were for 7 cuts of its faces together."]}}